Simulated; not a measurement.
{"formula": "Hf3Zr3AlSb2", "space_group": "P-62m", "property": "Mössbauer parameters", "of": {"nucleus": "121Sb"}, "method": {"name": "r²SCAN", "program": "dft", "known_error": "In our tests its isomer shifts missed 16 measured ones by 0.5 mm/s on average, and its quadrupole couplings missed 83 measured ones of various elements, three of them Sb's, by 10% in the median."}, "notes": ["The parameters are for atoms at rest. Velocities are for the γ ray of 37.13 keV. The coupling is eQVzz, for the ground level's tabulated quadrupole moment Q of −543 mb (Stone, IAEA, INDC(NDS)-0833, 2021).", "The isomer shift is against InSb, from the density at the nucleus by a straight line that is fitted to the measured shifts of 16 sites. In our tests that line put InSb itself at +0.47 mm/s, and not at zero. How well it ranks similar crystals hasn't been tested.", "Spin–orbit coupling is left out, which can move the gradients at and beside Hf and Sb. In our tests it moved some heavy elements' by next to nothing, and Bi's in Bi₂Se₃ by over half."], "values": {"sites": {"Sb": {"isomer_shift_mm_per_s": 2.34, "quadrupole_coupling_mm_per_s": -1.95, "Vzz_1e21_V_per_m2": 4.45, "asymmetry": 0, "Vzz_axis": "along c"}}}, "structure": {"cell": {"a": 7.59, "c": 3.94}, "sites": [["Hf", "3f", 0.3985, 0, 0], ["Zr", "3g", 0.7542, 0, 0.5], ["Al", "1a", 0, 0, 0], ["Sb", "2d", "1/3", "2/3", 0.5]], "relaxed_in": "r²SCAN", "starting_structure": "a calculated one from the Open Quantum Materials Database"}, "ground_state": {"method": "r²SCAN", "program": "dft", "energy_above_hull_meV_per_atom": 95, "magnetic_order": "none"}, "notes_on_the_results": {"notes": ["By Löwdin's projections, Sb's valence shell holds 1.45 s and 3.75 p electrons, of which the p orbital along the axis of Vzz holds 1.24 electrons, and the two across it 1.26 each on average. These counts move charge from anions to cations, so they compare only between sites with like neighbours, and to about 0.03 electron. In our tests an imbalance of under 0.2 electron followed the gradient poorly. In a few test crystals an s electron was worth about −19 mm/s of shift, and a p electron +1.", "The remaining notes are on the crystal's structure and ground state.", "The crystal lies 95 meV per atom above another structure of this formula, one from OQMD in space group P-62m too but with its atoms arranged differently."]}, "run_times": {"this_property": ["r²SCAN single point with electric field gradients (9 atoms, 2,541 k-points): 31 s on 16 vCPUs (Intel Xeon).", "r²SCAN single point with electric field gradients (9 atoms, 1,296 k-points): 37 s on 4 vCPUs (AMD EPYC).", "r²SCAN single point (9 atoms, 637 k-points): 25 s on 4 vCPUs (AMD EPYC).", "Together these used 12 vCPU-minutes."]}}